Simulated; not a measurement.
{"formula": "Ba3Sn2O7", "space_group": "I4/mmm", "property": "point defect", "of": {"defect": "K on Ba's site", "site": ["Ba", "4e", 0, 0, 0.1853]}, "method": {"name": "r²SCAN supercell at one k-point, searched from several starting structures in PBEsol, corrected for its size, and set against HSE06's band edges", "program": "VASP 6.6.1, with our DFT code for the band edges and the permittivity, and pydefect 0.10.1 for the correction", "known_error": "Twenty-four acceptors' levels were 0.26 eV from measured ones on average, and mostly too deep, and localised holes were up to 0.8 eV too deep; formation energies were 0.5 eV off for Schottky and Frenkel pairs, nearly all in halides, and a like calculation of neutral oxygen vacancies was 0.8 eV off."}, "notes": ["Charges from +1 to −1 were calculated, in a supercell of 108 atoms whose images lie 12.4 Å apart. There, at one mean-value k-point, away from Γ, VASP relaxed eleven defect structures with PBEsol, and then, with r²SCAN, the best at each charge that the defect held. A relaxation stops, often at its first step in the second functional, once it is predicted to gain under 4 meV more in the first or 8 meV in the second, and that gain is counted. One that runs out of steps may have up to 50 meV left. The size correction (after Kumagai and Oba) uses a static permittivity of 14.0 to 18.8 by axis. Of two sites it is on the one that is lowest at a charge of −1, by 0.28 eV in PBEsol. Its other charges were started only there, and on another site its levels may differ.", "The remaining notes are on the crystal's structure and ground state.", "The gap in r²SCAN is typically 20 to 30% too narrow, by our tests."], "caution": "Some of these results are doubtful; see the notes after them.", "structure": {"cell": {"a": 4.148, "c": 21.564}, "sites": [["Ba", "2a", 0, 0, 0], ["Ba", "4e", 0, 0, 0.1853], ["Sn", "4e", 0, 0, 0.4038], ["O", "2b", 0, 0, 0.5], ["O", "4e", 0, 0, 0.3084], ["O", "8g", 0, 0.5, 0.0952]], "relaxed_in": "r²SCAN", "starting_structure": "a calculated one from the Open Quantum Materials Database"}, "values": {"host_band_gap_eV": 3.54, "stable_charges": [0, -1], "further_charges_may_be_stable": true, "transition_levels": [{"charges": "0/-1", "above_valence_band_eV": 0.77, "below_conduction_band_eV": 2.77, "kind": "hole localised at the defect"}], "formation_energy_with_fermi_level_at_valence_band_top_eV": {"+1": 1.36, "0": 1.33, "-1": 2.1}, "formation_energy_with_fermi_level_in_mid_gap_eV": 0.33, "growth_for_these_energies": {"favours_the_defect": "most", "chemical_potentials_from_elements_at_0_K_eV": {"K": -1.64, "Ba": -4.89}, "in_equilibrium_with": ["O₂ gas at 1000 K and 1 bar", "solid Ba₄Sn₃O₁₀ (structure by analogy)", "solid K₄SnO₄ from the Materials Project"]}, "unpaired_electrons": {"0": 1, "-1": 0}, "capture_of_a_carrier": {"charge_before": 0, "captures": "electron", "zero_phonon_line_eV": 2.77, "relaxation_energy_eV": 0.84, "mean_phonon_energy_meV": 47, "huang_rhys_factor": 18.0, "classical_barrier_to_nonradiative_capture_eV": 1.1, "emission_peak_if_radiative_eV": 1.92, "emission_width_at_300_K_eV": 0.55}}, "ground_state": {"method": "r²SCAN", "program": "our DFT code", "energy_above_hull_meV_per_atom": 0, "magnetic_order": "none"}, "notes_on_the_results": {"notes": ["Aligned by the mean electrostatic potential, HSE06's valence-band top lies 0.83 eV below r²SCAN's, and its conduction-band bottom 0.12 eV above r²SCAN's, whose gap is 2.59 eV with the supercell's settings. These values leave out spin–orbit coupling, which hardly changes the ground state's gap. Unless it is said below, a deep level stays put while those edges move, so its depth changes by that edge's shift.", "At the level (0/−1) the hole is localised on a single O (one with 4 Ba, 1 K and 1 Sn neighbours). Its energy is taken from the orbital that it empties, in the distorted cell with that orbital filled, since r²SCAN would spread it out, and moves with the valence-band top from r²SCAN to HSE06. It isn't known whether the defect can turn positive, since no starting structure put a second hole into the first one's distortion.", "At a charge of −1, it has 9 O at 2.69 to 3.02 Å, where Ba had 9 O at 2.65 to 2.94 Å. At a charge of 0 the defect has the localised hole. 76% of its orbital is on one O, with 13% in all on two more O nearby. The first O's bond to Sn, of 2.03 Å, lengthens by 0.08 Å, its bond to K, of 2.69 Å, lengthens by 0.07 Å, and its 4 bonds to Ba, of 2.90 Å, lengthen by 0.09 Å.", "At a charge of +1 it or the atoms near it can rearrange, but the best such structure that was found misses being stable by 0.03 eV where it comes nearest: it has 9 O at 2.84 to 3.13 Å and 2 Sn at 3.45 Å, where Ba had 9 O at 2.65 to 2.94 Å and 2 Sn at 3.51 Å, and one O atom has moved 1.0 Å off its site, and two O have formed a bond of 1.57 Å.", "At a charge of 0 the defect can capture an electron from the conduction-band bottom, which frees 2.77 eV. The atoms then move, by 2.9 amu^½ Å in mass-weighted distance, and give 0.84 eV to phonons, so the emission peaks at 1.92 eV. Of that relaxation, 0.26 eV is the correction for the cell's size, mostly for the ions' polarisation beyond it. The motion and its forces are only those within the cell. By the forces that set off that motion, the phonons' mean energy is 47 meV, and so the Huang–Rhys factor is 18. That makes the band 0.47 eV wide at half its height in the cold, and 0.55 eV at 300 K. The two states' parabolas cross 1.1 eV up, which is the classical barrier to capture without light. Any error in HSE06's gap passes into these energies. Stiff modes rule the phonons' mean energy, so the Huang–Rhys factor is a lower bound. In our tests in GaN, this method's emission peaks were 0.15 to 0.9 eV too low.", "By this method a hole also traps itself in the perfect crystal, by 0.39 eV, so no more than the rest of its depth binds it to the defect.", "O₂ is taken as no richer than at 1000 K and 1 bar, and all else is at 0 K. With the Fermi level less than 1.44 eV below the conduction-band bottom its energy is below zero, so it would form until it had pushed the Fermi level back.", "Only the nearest neighbours are listed, so longer bonds may be left out. HSE06 often makes so wide a gap too narrow, by a few tenths of an eV or, in the widest, by over 2 eV, so levels may lie further from one edge or both than is given, and one just inside the true gap may be missed. The edges' error also passes into the formation energies of charged states, and of those with a shallow or localised carrier."]}, "run_times": {"this_property": ["Our DFT code, r²SCAN single point (12 atoms, 64 k-points): 6 s on 4 vCPUs (Intel Xeon 6975P-C).", "Our DFT code, HSE06 single point with band energies (12 atoms, 64 k-points, bands at 1 k-point): 16 min on 16 vCPUs (Intel Xeon).", "Our DFT code, r²SCAN single point with band energies (12 atoms, 147 k-points, bands at 4 k-points): 6 s on 4 vCPUs (AMD EPYC).", "Our DFT code, r²SCAN DFPT Γ-point phonons, permittivity and Born charges with their ground state (12 atoms, 100 k-points, further k-points of its own for the field's response): 27 s on 16 vCPUs (AMD EPYC).", "pydefect, finite-size charge corrections, 18 runs: 2 to 4 s each on 4 vCPUs, summing to 41 s.", "Its runs, timed or not, include those on the perfect crystal, and any on an element, but not those behind its hull of competing phases."]}}